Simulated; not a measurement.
{"formula": "Ba5Pd2Au", "space_group": "I4/mcm", "property": "optical response and colour of a metal", "method": {"name": "r²SCAN", "program": "dft", "known_error": "In our tests on 21 metals, its reflectance near 633 nm missed the measured one by 4 percentage points in the median, but by 19 to 28 in copper, TiN and AuAl₂, and in an earlier test by 38 in VN."}, "notes": ["The spectrum is that of independent particles, without local fields or spin–orbit coupling. The free electrons' damping isn't calculated, but taken as 0.1 eV. The transitions between bands are smeared by 0.1 eV, and their lifetimes, which would smooth peaks and dips, are left out.", "A reflectance is a flat surface's at normal incidence, and the colour is that of its mirror reflection in daylight. They and ε are means over polarisations. The film is free-standing and has that mean ε, and the sunlight is AM1.5G. The sphere is far smaller than the wavelength, and a value for a range is a mean over photon energy. The dip is the lowest clear local minimum from 390 to 750 nm, and its place is only rough.", "The lowest plasmon is taken as the first energy at which ε₁ rises through zero with an ε₂ under 2, or under 5 if that zero is sharp. The strongest peak of energy loss can lie far higher."], "structure": {"cell": {"a": 8.49, "c": 16.064}, "sites": [["Ba", "4c", 0, 0, 0], ["Ba", "16l", 0.1737, 0.6737, 0.1378], ["Pd", "8h", 0.3816, 0.8816, 0], ["Au", "4a", 0, 0, 0.25]], "relaxed_in": "r²SCAN", "starting_structure": "a guess, made by putting other elements into another crystal's structure, and relaxing or resizing it with learned potentials"}, "values": {"unscreened_plasma_energy_of_free_electrons_eV": 1.85, "least_unscreened_plasma_energy_over_polarisations_eV": 1.63, "polarisation_of_plasmon_and_onset": "along c", "lowest_plasmon_eV": 2.88, "interband_onset_eV": null, "width_of_clear_window_above_plasmon_eV": 0.0, "reflectance_percent": {"450 nm": 38, "550 nm": 55, "633 nm": 59, "650 nm": 59}, "permittivity_at_633_nm": {"ε1": -6.6, "ε2": 12}, "dip_in_reflectance": {"wavelength_nm": 410, "reflectance_percent": 34}, "interband_ε2": {"0.5 eV": 65, "0.75 eV": 37, "1 eV": 28, "1.25 eV": 20, "1.5 eV": 16, "2 eV": 11, "3 eV": 5.7, "5 eV": 4.0}, "plasmonic_quality_−ε1/ε2_at_633_nm": 0.53, "colour_CIELAB": {"L*": 79, "a*": -2, "b*": 16, "C*": 16}, "sunlight_absorbed_by_an_opaque_piece_percent": 44, "daylight_through_a_10_nm_film_percent": 43, "width_of_hyperbolic_range_eV": 0.0, "absorption_of_a_small_sphere_in_water_um2_per_um3": {"400 to 700 nm": 32, "700 to 1350 nm": 7.4}, "mean_interband_ε2_from_800_to_2500_nm": 30}, "ground_state": {"method": "r²SCAN", "program": "dft", "energy_above_hull_meV_per_atom": 26, "magnetic_order": "none"}, "notes_on_the_results": {"notes": ["The free electrons' plasma energy is 1.85 eV (1.6 across c and 2.2 along c). The plasmon is given for light polarised along c, where the crystal conducts best. With the transitions between bands, the lowest plasmon lies at 2.88 eV, where that polarisation's ε₁ rises through zero and ε₂, with the free electrons' part, is 3.5. With such a loss a zero counts only if its width is under a fifth of its energy, and this one's width is 0.51 eV. By axis, the lowest plasmons are: 7.39 eV across c and 2.88 eV along c.", "For light polarised along c, the ε₂ of the transitions between bands is already over 1 at 0.3 eV, the lowest energy that is looked at, so no onset is given. It is over 1 at the plasmon, so no clear window, in which it would stay under 1, opens there.", "Between 0.5 and 5 eV, a small sphere of it in water absorbs with its most prominent peak at 2.68 eV, where its cross-section for each volume is 46 μm² per μm³ and ε is −2.3 + 4.3i for the polarisation that absorbs most. By 5 eV that cross-section has risen further, to 116. The sphere's plasmon needs ε₁ near −3.5 and a small ε₂.", "From 2.89 eV to 3.34 eV, ε₁ is negative for one polarisation and positive for another, and that is the widest of several such stretches. But to count as hyperbolic it has to be larger in size than ε₂ in both, and no such range is 0.05 eV wide. Within that stretch it comes nearest at 2.96 eV, where ε is −1.5 + 6.8i across c and 1.1 + 3.6i along c."]}, "run_times": {"this_property": ["r²SCAN single point with independent-particle optics (16 atoms, 5×5×5 k-mesh, 329 bands, k·p interpolation between the k-points): 5.4 min on 4 vCPUs (Intel Xeon)."]}}